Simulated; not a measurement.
{"molecule": "Si(nPr)(OMe)2", "what": "The cross section and rate for the ionisation of dimethoxo(propyl)silicon by electrons, with its polarisability, in the gas", "formula": "C5H13O2Si", "ligands": {"nPr": "propyl", "OMe": "methoxo"}, "about": "Each species is calculated as one molecule in vacuum, in its lowest form found. Molecules are chosen to fill series, and some have never been made.", "series": ["The ions of Si(OMe)2X, in the gas", "The ions of Si(nPr)X2, in the gas", "The ions of Si(nPr)(OMe)ₙ, in the gas"], "method": {"structure": "The lowest form found of the neutral, a doublet, from starts that the learned potential OrbMol-v2 proposed. It was relaxed in ωB97X-D3(BJ), in PySCF.", "cross_section": "The binary-encounter-Bethe (BEB) model of Kim and Rudd (Phys. Rev. A 50, 3954), a formula with no fitted constant, on the binding and kinetic energies of Hartree–Fock orbitals from PySCF 2.15.1. Those are in def2-TZVP. The level with the largest share (96%) of the orbital that ωB97X-D3(BJ)'s ion lacks is moved to ωB97M-V's vertical ionisation energy, as is any that lies above that, and the others keep Hartree–Fock's energies, which are often too deep. The rates depend strongly on those levels, so they're rougher than the peak. It's the total over all the ions that a collision gives, but leaves out excitation followed by autoionisation. Orbitals of like energies are listed together. Atoms beyond Ne have that basis uncontracted, and SBKJC core potentials, after Huo and Kim (Chem. Phys. Lett. 319, 576). Ionisation from those cores is left out.", "on_G₀W₀'s_levels": "The same sum, on ωB97X-D3(BJ)'s orbitals in that basis, with their binding energies from PySCF's G₀W₀ (density-fitted, by analytic continuation), and with no level moved. Each estimates a band of the photoelectron spectrum, without spin–orbit coupling, though beyond about 20 eV a real band often breaks up into satellites. Levels that DFT puts deeper than 40 eV only keep DFT's energies, and are marked so. A level's make-up is Löwdin's, in the free atoms' orbitals. Each spin has levels of its own, which only roughly stand for the ion's multiplets.", "dipole_and_polarisability": "ωB97M-V without its VV10 term, in PySCF, with all electrons in x2c-TZVPPall and diffuse functions. The polarisability is the electronic part alone, from the dipole in small static fields."}, "checks_against_measurements": ["On 13 measured peak cross sections of main-group molecules (etchants, CO2 and halides of Si, Ga, Ge and Sn), BEB on Hartree–Fock's levels is off by a mean of 1.54 Å² (20.6%), and it misses the limits that were set beforehand (20% in values, 50% in their differences, and 85% of those with the right sign). Its mean signed error is -9.8%, and its largest is 3.71 Å². Its differences between related molecules are 38% off, and 10 of the 11 that are clearly not zero have the right sign. On those 13, BEB on G₀W₀'s levels is off by 22.7%, and misses the limits too. On 7 more (alcohols, oxides of nitrogen and C2H2), which are too few to judge, the two are off by 12.5% and 20.6%, or 16.1% and 19.5% with a rough value for SiMe4.", "The rates, and the cross sections away from the peak, aren't checked.", "On 240 measured photoelectron bands up to 20 eV, of 50 small closed-shell molecules with no metal (matched in order), G₀W₀ is off by a mean of 0.24 eV (1.6%) and at most 1.0 eV, which passes the limit of 3% that was set beforehand. On 58 measured first bands of closed shells, many with heavy atoms, G₀W₀ is off by a mean of 0.15 eV (1.3%) and at most 0.5 eV, which passes the limit of 3% that was set beforehand. Radicals' aren't checked.", "On 16 measured polarisabilities (of hydrides, halides, three metallocenes and OsO4), ωB97M-V is off by a mean of 0.31 Å³ (3.6%), which passes the limit of 6% that was set beforehand, as do its trends. It had no case like this one, so this counts as unchecked."], "vertical_ionisation_energy_eV": {"ωB97M-V": 7.01, "PBE0-D3(BJ)": 7.14, "r²SCAN-D4": 7.08, "B2GP-PLYP-D3(BJ)": 7.07, "CCSD(T)": 7.12}, "Hartree–Fock_orbitals_[binding_eV,kinetic_eV,electrons]": [[8.4, 28.6, 1, "moved to the ionisation energy"], [11.5, 39.4, 1], [12.0, 43.6, 1], [12.1, 50.3, 1], [12.5, 47.2, 2], [12.8, 32.2, 3], [12.8, 44.8, 2], [13.1, 39.1, 2], [13.4, 43.2, 1], [13.9, 35.9, 1], [14.4, 27.5, 2], [14.7, 31.4, 2], [15.7, 28.8, 2], [16.2, 40.1, 2], [16.5, 34.4, 2], [17.0, 32.0, 3], [17.2, 36.6, 3], [17.8, 39.5, 2], [19.2, 39.7, 2], [21.7, 32.6, 2], [24.9, 39.7, 4], [25.5, 37.3, 2], [28.6, 34.2, 2], [36.4, 69.4, 3], [37.0, 67.5, 1], [305.8, 436.0, 10], [559.0, 794.4, 4]], "BEB_cross_section_Å²": {"8 eV": 0.165, "10 eV": 0.495, "12 eV": 0.792, "15 eV": 2.21, "20 eV": 6.05, "30 eV": 12.3, "50 eV": 17.9, "70 eV": 19.2, "100 eV": 19.0, "200 eV": 15.3, "500 eV": 9.07, "1000 eV": 5.52}, "its_peak": {"eV": 78, "Å²": 19.3}, "BEB_rate_coefficient_for_Maxwellian_electrons_m³_per_s": {"kT = 2 eV": {"value": 6.4e-16, "with_the_methods'_highest_and_lowest_ionisation_energies": [5.9e-16, 6.4e-16]}, "kT = 3 eV": {"value": 3.9e-15, "with_the_methods'_highest_and_lowest_ionisation_energies": [3.7e-15, 3.9e-15]}, "kT = 5 eV": {"value": 2.3e-14, "with_the_methods'_highest_and_lowest_ionisation_energies": [2.3e-14, 2.3e-14]}, "kT = 10 eV": {"value": 1.2e-13, "with_the_methods'_highest_and_lowest_ionisation_energies": [1.2e-13, 1.2e-13]}}, "on_G₀W₀'s_levels": {"G₀W₀_levels_[binding_eV,kinetic_eV,electrons,make-up]": [[7.5, 30.9, 1, "42% Si 3p"], [10.6, 51.7, 1, "58% O 2p, 24% C 2p"], [10.9, 50.6, 2, "55% O 2p, 24% C 2p"], [11.3, 49.8, 2, "56% O 2p"], [11.6, 50.1, 2, "55% O 2p"], [11.8, 43.5, 1, "37% O 2p, 30% C 2p"], [12.1, 30.8, 2, "47% H 1s, 44% C 2p"], [12.3, 32.8, 2, "60% C 2p, 34% H 1s"], [12.4, 41.4, 1, "37% C 2p, 30% O 2p"], [12.8, 36.3, 1, "39% C 2p, 20% O 2p"], [13.7, 28.2, 2, "59% C 2p, 37% H 1s"], [13.7, 32.5, 2, "74% C 2p"], [14.7, 30.0, 2, "63% C 2p, 24% H 1s"], [15.1, 38.1, 2, "46% C 2p, 27% O 2p"], [15.4, 33.7, 2, "50% C 2p, 24% H 1s"], [15.8, 33.2, 6, "47% C 2p, 25% O 2p"], [16.4, 37.9, 2, "39% C 2p, 36% O 2p"], [17.6, 39.6, 2, "39% O 2p, 28% C 2p"], [19.6, 33.3, 2, "34% H 1s, 32% C 2s"], [22.2, 41.4, 4, "42% C 2s, 31% H 1s"], [22.7, 38.1, 2, "40% C 2s, 26% H 1s"], [24.8, 35.0, 2, "63% C 2s, 24% H 1s"], [30.9, 69.6, 3, "66% O 2s"], [31.4, 67.2, 1, "64% O 2s"], [279.9, 435.5, 10, "99% C 1s", "DFT's"], [522.7, 793.8, 4, "100% O 1s", "DFT's"]], "BEB_cross_section_Å²": {"8 eV": 0.0643, "10 eV": 0.338, "12 eV": 0.816, "15 eV": 2.84, "20 eV": 7.54, "30 eV": 14.6, "50 eV": 20.4, "70 eV": 21.8, "100 eV": 21.3, "200 eV": 17.0, "500 eV": 9.99, "1000 eV": 6.06}, "its_peak": {"eV": 76, "Å²": 21.8}, "BEB_rate_coefficient_for_Maxwellian_electrons_m³_per_s": {"kT = 2 eV": 6e-16, "kT = 3 eV": 4.4e-15, "kT = 5 eV": 2.8e-14, "kT = 10 eV": 1.5e-13}, "agreement": "Its first level, at 7.51 eV, is 7% above ωB97M-V's vertical ionisation energy. Its peak is 13% above that on Hartree–Fock's levels, and its rate at kT = 3 eV is 12% above theirs."}, "in_ωB97M-V": {"dipole_moment_D": 1.03, "mean_polarisability_Å³": 15.5}, "atoms_in_ωB97X-D3(BJ)_Å": "Si 0.000 0.000 0.000; C 0.177 3.744 1.995; C 0.106 2.710 0.872; C 0.087 1.262 1.390; H 0.188 4.772 1.597; H 1.088 3.609 2.602; H -0.688 3.654 2.671; H 0.962 2.843 0.189; H -0.794 2.884 0.260; H -0.778 1.098 2.055; H 0.984 1.056 2.000; C -1.696 -0.186 -2.113; O -1.398 0.298 -0.813; H -0.943 0.150 -2.844; H -1.735 -1.289 -2.130; H -2.682 0.203 -2.408; C 2.599 0.155 -0.765; O 1.224 0.233 -1.094; H 2.883 0.928 -0.029; H 3.186 0.318 -1.681; H 2.864 -0.834 -0.352", "run_times": ["ωB97X-D3(BJ) relaxations of a neutral species, with its vibrations, and its single points in four functionals and with spin–orbit coupling, and its ions at that structure, its Hartree–Fock orbitals and its dipole in small fields, in PySCF (21 atoms): 1,158 s on 8 vCPUs (Intel Xeon).", "ωB97X-D3(BJ) single points of a neutral and its cation, with the neutral's Hartree–Fock orbitals and G0W0 levels, in PySCF (21 atoms): 212 s on 8 vCPUs (Intel Xeon)."]}